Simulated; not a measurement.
{"formula": "Cu5PSe4Cl2", "space_group": "Amm2", "property": "relaxed structure and formation energy", "method": {"name": "r²SCAN", "program": "dft", "known_error": "On compounds other than oxides and halides in our tests, it missed measured formation enthalpies by 0.06 eV per atom and volumes by 1.6% on average. Its competing phases and elements may have used any of our builds. Put on one zero, their energies agreed within 0.13 meV per atom in nine of ten, but about one magnetic run in fifty ended in another state."}, "notes": ["A learned potential took the relaxation's first steps, and DFT finished it. No distortion of lower symmetry was looked for, except any that an order of spins or orbitals brings, so the crystal may be unstable against one.", "The hull is built from a list of measured and predicted phases of these elements, in the same method. Most of those were relaxed by a learned potential and then loosely by DFT, which in a few left the potential's cell as it was.", "In our tests the cohesive energies of 22 transition metals missed by 0.4 eV per atom on average, and a compound carries its elements' errors in proportion.", "A label such as Cu1 counts that element's sites, in the structure's order.", "Our list of phases has no other structure of this formula, so none was compared.", "r²SCAN binds monovalent Cu in halides too weakly against divalent Cu and the metal, by 0.3 to 0.5 eV for each Cu atom in our tests against measurement. So it makes the real CuCl, CuBr and CuI unstable, and halides with less Cu too stable.", "r²SCAN puts Cu's and Ag's filled d levels too high, so such a compound's gap is typically 0.6 to 1.1 eV too narrow, and can close."], "structure": {"cell": {"a": 7.15, "b": 10.942, "c": 5.923}, "sites": [["Cu", "2a", 0, 0, 0], ["Cu", "8f", 0.2859, 0.1734, 0.4778], ["P", "2b", 0.5, 0, 0.9218], ["Se", "4c", 0.2399, 0, 0.713], ["Se", "4e", 0.5, 0.1728, 0.1371], ["Cl", "4d", 0, 0.1642, 0.2653]], "relaxed_in": "r²SCAN", "before_relaxation": {"source": "a calculated one from the Alexandria database", "space_group": "Amm2", "cell": {"a": 7.211, "b": 11.119, "c": 5.969}, "sites": [["Cu", "2a", 0, 0, 0], ["Cu", "8f", 0.2885, 0.1708, 0.4747], ["P", "2b", 0.5, 0, 0.9223], ["Se", "4c", 0.2398, 0, 0.7125], ["Se", "4e", 0.5, 0.175, 0.1347], ["Cl", "4d", 0, 0.1623, 0.2663]]}}, "values": {"formation_energy_eV_per_atom": -0.289, "energy_above_hull_meV_per_atom": 57, "cohesive_energy_eV_per_atom": 3.25, "band_gap_eV": 0.92, "gap_is_direct": false, "least_direct_gap_eV": 0.98, "density_g_per_cm3": 5.27, "volume_Å3_per_atom": 19.31, "magnetic_order": "none", "dimensions_of_bonding": 3, "is_polar": true, "nearest_neighbours_Å": {"P–Se": 2.23, "Cu–Se": 2.38, "Cu–Cl": 2.39}, "neighbours": {"Cu1": "2 Cl at 2.39 Å and 2 Se at 2.41 Å [CuCl₂Se₂ tetrahedron, angles 91 to 118°]", "Cu2": "3 Se (1 at 2.38, 1 at 2.46 and 1 at 2.53 Å), 2 Cl at 2.40 and 3.20 Å and 1 Cu at 3.06 Å", "P": "4 Se (2 at 2.23 and 2 at 2.28 Å)", "Se1": "1 P at 2.23 Å and 3 Cu (2 at 2.38 and 1 at 2.41 Å)", "Se2": "1 P at 2.28 Å and 4 Cu (2 at 2.46 and 2 at 2.53 Å)", "Cl": "5 Cu (1 at 2.39, 2 at 2.40 and 2 at 3.20 Å)"}, "lowest_mixture_of_other_formulas": [{"formula": "Cu3PSe4", "space_group": "Pmn2_1", "share_of_atoms": 0.4, "formation_energy_eV_per_atom": -0.206, "structure_is_from": "the Materials Project"}, {"formula": "CuSe", "space_group": "P-3m1", "share_of_atoms": 0.267, "formation_energy_eV_per_atom": -0.203, "structure_is_from": "our own calculations"}, {"formula": "Cu3Cl4", "space_group": "I-42m", "share_of_atoms": 0.233, "formation_energy_eV_per_atom": -0.693, "structure_is_from": "OQMD"}, {"formula": "CuPCl", "space_group": "R-3m", "share_of_atoms": 0.1, "formation_energy_eV_per_atom": -0.476, "structure_is_by_analogy": true}], "energy_above_that_mixture_meV_per_atom": 57}, "notes_on_the_results": {"notes": ["Through its 2 Se and 2 Cl, Cu1 shares corners with 12 Cu (Cu–Cl/Se–Cu 94 to 121°) and 2 P. Through its 3 Se and 2 Cl, Cu2 shares edges with 4 Cu, and corners with 8 Cu (Cu–Se/Cl–Cu 94 to 143°) and 3 P. Through its 4 Se, P shares corners with 14 Cu.", "The formation energy is relative to fcc Cu, black P (measured enthalpies usually start from red P or else from white P, which lies higher), trigonal Se and Cl₂ molecules.", "No moments survive from a start with parallel spins.", "The band gap is indirect, from the zone-boundary point k = (0, 1, 0) to Γ. The least direct gap lies at Γ. Here k is in the reciprocal axes of the conventional cell."]}, "run_times": {"relaxation_and_ground_state": ["The learned potential PET-MAD, first guess at the structure, which DFT may not use (12 atoms): 10 s on 4 vCPUs (Intel Xeon).", "r²SCAN single point, 3 runs (12 atoms): from 31 s (48 k-points, spin-polarised) to 1.9 min (192 k-points) on 4 vCPUs (Intel Xeon), summing to 3.1 min.", "r²SCAN relaxation (12 atoms, 48 k-points, 5 steps): 30 s on 4 vCPUs (Intel Xeon).", "r²SCAN relaxation (12 atoms, 96 k-points, 2 steps): 11 s on 16 vCPUs (Intel Xeon).", "r²SCAN single point with band energies (12 atoms, 120 k-points, bands at 102 k-points): 36 s on 16 vCPUs (Intel Xeon).", "r²SCAN single point with band energies (12 atoms, 120 k-points, bands at 24 k-points): 39 s on 4 vCPUs (Intel Xeon).", "Together these used 30 vCPU-minutes."]}}